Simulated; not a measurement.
{"formula": "Rb5LiO2Te", "space_group": "P4/mmm", "property": "point defect", "of": {"defect": "Te on O's site"}, "method": {"name": "r²SCAN+rVV10 supercell at one k-point, searched from several starting structures in PBEsol, relaxed in VASP, given its energies by single points in our DFT code, corrected for its size, and set against HSE06's band edges", "program": "VASP 6.6.1 for the supercells' structures, with our DFT code for their energies, our DFT code for the band edges and the permittivity, and pydefect 0.10.1 for the correction", "known_error": "This sort of defect wasn't checked systematically, but donors' levels deeper than 0.1 eV were 0.4 eV from measured ones on average, and anion vacancies' 0.6 eV, and localised holes were up to 0.8 eV too deep; formation energies were 0.5 eV off for Schottky and Frenkel pairs, nearly all in halides, and a like calculation of neutral oxygen vacancies was 0.8 eV off. All those tests but the oxygen vacancies' had VASP's energies for the supercells, and not our DFT code's. The cells weren't relaxed again in our DFT code, which would usually change the energies only slightly. A capture's relaxation and emission peak are more sensitive to that."}, "notes": ["Charges from +2 to −2 were calculated, in a supercell of 54 atoms whose images lie 12.3 Å apart. There, at one mean-value k-point, away from Γ, VASP relaxed 15 defect structures with PBEsol, and then, with r²SCAN+rVV10, the best at each charge that the defect held. A relaxation stops, often at its first step in the second functional, once it is predicted to gain under 4 meV more in the first or 8 meV in the second, and that gain is counted. One that runs out of steps may have up to 50 meV left. The size correction (after Kumagai and Oba) uses a static permittivity of 7.4 to 7.7 by axis.", "An electron that might trap itself beside it wasn't sought. Only the nearest neighbours are listed, so longer bonds may be left out.", "The remaining notes are on the crystal's structure and ground state.", "Without spin–orbit coupling, a narrow gap in r²SCAN+rVV10 of a compound of Sb, Te, Hg or Tl can be too wide as well as too narrow."], "caution": "Some of these results are doubtful; see the notes after them.", "structure": {"cell": {"a": 5.541, "c": 9.422}, "sites": [["Rb", "1a", 0, 0, 0], ["Rb", "4i", 0, 0.5, 0.2624], ["Li", "1b", 0, 0, 0.5], ["O", "2g", 0, 0, 0.3127], ["Te", "1c", 0.5, 0.5, 0]], "relaxed_in": "r²SCAN+rVV10", "starting_structure": "a calculated one from the Alexandria database"}, "values": {"host_band_gap_eV": 1.95, "stable_charges": [1, 0], "transition_levels": [{"charges": "+1/0", "above_valence_band_eV": 0.51, "below_conduction_band_eV": 1.44, "kind": "hole localised at the defect"}], "formation_energy_with_fermi_level_at_valence_band_top_eV": {"+1": 1.66, "0": 2.17}, "formation_energy_with_fermi_level_in_mid_gap_eV": 2.17, "growth_for_these_energies": {"favours_the_defect": "most", "chemical_potentials_from_elements_at_0_K_eV": {"Te": -3.79, "O": -3.37}, "in_equilibrium_with": ["the phases into which the crystal would decompose, in its place", "solid Rb₂O from the Materials Project", "solid Rb₆OTe₂ from Alexandria"]}, "unpaired_electrons": {"+1": 1, "0": 0}, "capture_of_a_carrier": {"charge_before": 1, "captures": "electron", "zero_phonon_line_eV": 1.44, "relaxation_energy_eV": 0.65, "mean_phonon_energy_meV": 25, "huang_rhys_factor": null, "classical_barrier_to_nonradiative_capture_eV": 0.24, "emission_peak_if_radiative_eV": 0.79, "emission_width_at_300_K_eV": 0.45}}, "ground_state": {"method": "r²SCAN+rVV10", "program": "our DFT code", "energy_above_hull_meV_per_atom": 41, "magnetic_order": "none"}, "notes_on_the_results": {"notes": ["Aligned by the mean electrostatic potential, HSE06's valence-band top lies 0.60 eV below r²SCAN+rVV10's, and its conduction-band bottom 0.41 eV above r²SCAN+rVV10's, whose gap is 0.94 eV with the supercell's settings. These values leave out spin–orbit coupling, which hardly changes the ground state's gap. Unless it is said below, a deep level stays put while those edges move, so its depth changes by that edge's shift.", "The formation energies and levels are from single points in our DFT code with r²SCAN+rVV10, at the same k-point, on the structures that VASP relaxed: the perfect cell's and the defect's at a charge of 0, and also as the trapped hole distorts it. The elements' energies are our DFT code's too, as the chemical potentials are. The structures, the spins, the orbitals that decide which states count and the relaxation that follows a capture are VASP's. So are r²SCAN's own gap and band edges above, and the energy by which the perfect crystal traps a carrier, which therefore compares only roughly with the energies here.", "At the level (+1/0) the hole is localised on a single O (one with 1 Li and 5 Rb neighbours). Its energy is taken from the orbital that it empties, in the distorted cell with that orbital filled, since r²SCAN would spread it out, and moves with the valence-band top from r²SCAN to HSE06.", "At a charge of 0, it has 1 Li at 2.33 Å and 2 Rb at 3.24 to 3.31 Å, where O had 1 Li at 1.77 Å and 2 Rb at 2.81 Å, and lies 0.5 Å off the site, and one Li atom has moved 1.0 Å away from the defect's site. At a charge of +1 the defect has the localised hole. 65% of its orbital is on one O, with 15% on one Te nearby. The O's bond to Li, of 1.63 Å, lengthens by 0.10 Å, and its 5 bonds to Rb, of 2.53 to 2.82 Å, change by between −0.09 and +0.45 Å. The O moves 0.36 Å relative to those neighbours.", "These energies put the crystal 41 meV per atom above its competing phases of other formulas, so it is taken as level with them, which narrows the chemical potentials' range or fixes them.", "At a charge of +1 the defect can capture an electron from the conduction-band bottom, which frees 1.44 eV. The atoms then move, by 12.0 amu^½ Å in mass-weighted distance, and give 0.65 eV to phonons, so the emission peaks at 0.79 eV. Of that relaxation, 0.28 eV is the correction for the cell's size, mostly for the ions' polarisation beyond it. The motion and its forces are only those within the cell. By the forces that set off that motion, the phonons' mean energy is 25 meV, and so the Huang–Rhys factor is 26. That makes the band 0.30 eV wide at half its height in the cold, and 0.45 eV at 300 K. The two states' parabolas cross 0.24 eV up, which is the classical barrier to capture without light. Any error in HSE06's gap passes into these energies. Stiff modes rule the phonons' mean energy, and far softer ones the atoms' motion, so that Huang–Rhys factor can't be trusted. In our tests in GaN, this method's emission peaks were 0.15 to 0.9 eV too low.", "By this method a hole also traps itself in the perfect crystal, by perhaps 0.21 eV, so no more than the rest of its depth binds it to the defect.", "O₂ is taken as no richer than at 1000 K and 1 bar, and all else is at 0 K. The supercell's shape and volume were held, and the strain around this Te reaches its images, so the formation energies may be too high or too low."]}, "run_times": {"this_property": ["Our DFT code, r²SCAN single point, 2 runs (9 atoms): 4 s (36 k-points) and 12 s (128 k-points) on 4 vCPUs.", "Our DFT code, r²SCAN single point with band energies, 3 runs (9 atoms): from 4 s (36 k-points, bands at 13 k-points) to 14 s (64 k-points, bands at 4 k-points) on 4 vCPUs, summing to 32 s.", "Our DFT code, HSE06 single point with band energies (9 atoms, 75 k-points, bands at 1 k-point): 70 s on 16 vCPUs (Intel Xeon).", "Our DFT code, r²SCAN DFPT Γ-point phonons, permittivity and Born charges with their ground state (9 atoms, 72 k-points, further k-points of its own for the field's response): 58 s on 16 vCPUs (AMD EPYC).", "pydefect, finite-size charge corrections, 23 runs: 2 to 6 s each on 4 vCPUs (AMD EPYC), summing to 78 s.", "Our DFT code, r²SCAN+rVV10 single point, 3 runs (54 atoms, 1 k-point): 33 to 67 s each on 4 vCPUs (Intel Xeon), summing to 2.4 min.", "Our DFT code, r²SCAN+rVV10 single point with band energies, 2 runs (9 atoms, 64 k-points): 14 s (bands at 16 k-points) and 22 s (bands at 4 k-points) on 4 vCPUs (Intel Xeon).", "Its runs, timed or not, include those on the perfect crystal, and any on an element, but not those behind its hull of competing phases."]}}